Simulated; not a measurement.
{"property": "energy of a planar fault", "host": "CdS", "host_structure": "wurtzite", "fault": "I1 stacking fault on (0 0 0 1)", "condition": "−2% of biaxial strain", "series": ["The I1 stacking fault on (0 0 0 1) in wurtzite CdS, by biaxial strain"], "definition": "The energy is the excess over the perfect crystal, for each unit of the fault's area. The strain lies in the fault's plane, and the crystal is free along the normal.", "method": "r²SCAN, with plane waves and PAW, in a periodic cell of 30 atoms with no vacuum, and one fault in its 52 Å. The stacking defines the structure, so none was searched for. The atoms and the cell relaxed along the normal, keeping the threefold symmetry. The plane waves faded out smoothly about a cutoff of 390 eV, with Gaussian smearing of 0.01 eV, and energies are taken to zero width. It was relaxed on 7×7×1 (generalised) k-points, and its energy is on 11×11×1 (generalised). The DFT code's search for lower electronic states ran on each final structure, and included magnetic ones. HSE06, PBEsol and LDA repeated it as single points on r²SCAN's structures, at 300, 300 and 300 eV. The structures were scaled by 0.991 for PBEsol and 0.979 for LDA, which brings the pure host to that functional's own volume. HSE06 took the coarser mesh, and its energies add r²SCAN's change from that to the finer one. TASK gave band edges alone. There is no spin–orbit coupling, and no vibration or temperature. Neighbours are listed out to 3.10 Å, or to 1.22 times the nearest one's distance if that is more.", "known_errors": "Against measured intrinsic, I2 and single Shockley faults in 20 semiconductors, the median error was 10% (6 mJ/m²) in r²SCAN, 11% in HSE06, 18% in PBEsol and 29% in LDA. r²SCAN missed by a factor of 1.7 to 4.6 in ZnO, where it was low, and in GaN, InN, BeO, ZnS and ZnSe, where it was high. Other stackings' energies weren't checked. Cells half as long again moved 14 faults' energies by 1.2 mJ/m² (0.5%) on average, and at most by 9 (2.5%). The effect of strain or of carriers hasn't been checked against measurements.", "fault_energy_mJ_per_m2": {"r2SCAN": 4.3, "HSE06": 4.0, "PBEsol": 2.4, "LDA": 1.6}, "agreement": "A method is within 2 of zero, so the sign is unsure. They span 2.7, or 88% of their mean size.", "band_edges": {"about": "These are one-electron levels of the repeated cell, with no exciton. Each shift is from the perfect crystal's edge, aligned by the atoms' potentials midway between faults, and a narrowing over the gap means that the bands overlap. r²SCAN looked for the edges at the crystal's valleys and along lines of the plane's zone, and the other functionals took its best k-points, which are in the cell's first two reciprocal vectors. A share is a level's within 6 Å of a fault's middle, where 27% of the atoms lie. A level that the fault binds weakly or repels depends on the faults' spacing, and on the field that their steps of potential leave between them. A shift away from the gap comes from the repetition, and a lone fault has none. Against 12 measured falls of an exciton's energy at stacking faults, HSE06's narrowing had a median error of 23% (0.03 eV). It was within 15% for six of seven faults in 4H-SiC and 78% too large for the (4,1) fault, and 31 to 52% too small in GaN, ZnO and GaAs. Other boundaries' levels weren't checked. Cells half as long again moved five narrowings by 0.02 eV (14%) on average, and more than doubled 3C-SiC's, which is polar.", "HSE06": {"perfect_gap_eV": 2.153, "narrowing_eV": 0.006, "last_filled_level": {"shift_eV": 0.001, "share_near_a_fault": 0.27, "k_in_the_plane": [0.0, 0.0]}, "first_empty_level": {"shift_eV": -0.005, "share_near_a_fault": 0.28, "k_in_the_plane": [0.0, 0.0]}}, "r2SCAN": {"perfect_gap_eV": 1.595, "narrowing_eV": 0.006, "last_filled_level": {"shift_eV": 0.001, "share_near_a_fault": 0.27, "k_in_the_plane": [0.0, 0.0]}, "first_empty_level": {"shift_eV": -0.005, "share_near_a_fault": 0.28, "k_in_the_plane": [0.0, 0.0]}}, "TASK": {"perfect_gap_eV": 2.707, "narrowing_eV": 0.008, "last_filled_level": {"shift_eV": 0.001, "share_near_a_fault": 0.27, "k_in_the_plane": [0.0, 0.0]}, "first_empty_level": {"shift_eV": -0.007, "share_near_a_fault": 0.29, "k_in_the_plane": [0.0, 0.0]}}, "agreement_on_the_narrowing": "Every method is within 0.01 of zero."}, "rise_in_an_electron's_potential_energy_across_the_fault_towards_the_cation_face_eV": {"r2SCAN": -0.025, "HSE06": -0.026, "PBEsol": -0.021, "LDA": -0.018}, "at_the_fault_r2SCAN": {"energy_for_each_cell_of_the_plane_meV": 3.8, "area_of_that_cell_ang2": 14.42, "on_the_coarser_mesh_mJ_per_m2": 4.3, "expansion_along_the_normal_ang": 0.003, "layers_by_cubic_or_hexagonal_stacking": "hhhhhhhchhhhhhh", "nearest_inequivalent_atoms": [{"element": "Cd", "height_ang": -4.72, "stacking": "hexagonal", "neighbours_ang": "3 S at 2.526, 1 S at 2.536", "bader_charge_e": 0.94}, {"element": "S", "height_ang": -2.18, "stacking": "hexagonal", "neighbours_ang": "3 Cd at 2.526, 1 Cd at 2.536", "bader_charge_e": -0.94}, {"element": "Cd", "height_ang": -1.27, "stacking": "cubic", "neighbours_ang": "3 S at 2.526, 1 S at 2.536", "bader_charge_e": 0.94}, {"element": "S", "height_ang": 1.27, "stacking": "cubic", "neighbours_ang": "3 Cd at 2.527, 1 Cd at 2.536", "bader_charge_e": -0.94}, {"element": "Cd", "height_ang": 2.18, "stacking": "hexagonal", "neighbours_ang": "3 S at 2.527, 1 S at 2.536", "bader_charge_e": 0.94}, {"element": "S", "height_ang": 4.72, "stacking": "hexagonal", "neighbours_ang": "3 Cd at 2.526, 1 Cd at 2.536", "bader_charge_e": -0.94}]}, "perfect_crystal_r2SCAN": {"space_group": "P6_3mc (186)", "unstrained_cell_to_which_the_indices_refer": {"a_ang": 4.164, "b_ang": 4.164, "c_ang": 6.765, "alpha": 90.0, "beta": 90.0, "gamma": 120.0}, "bulk_modulus_at_fixed_shape_and_sites_GPa": 60, "unstrained_gap_eV": 1.64, "stress_xx_yy_zz_GPa_tension_positive": [-1.9, -1.9, 0.0], "atoms": [{"element": "S", "neighbours_ang": "3 Cd at 2.526, 1 Cd at 2.536", "bader_charge_e": -0.94}, {"element": "Cd", "neighbours_ang": "3 S at 2.526, 1 S at 2.536", "bader_charge_e": 0.94}]}, "structure_r2SCAN": {"space_group": "R3m (160)", "cell_ang": [[4.081, 0.0, 0.0], [2.04, 3.534, 0.0], [-2.04, 1.178, 51.712]], "atoms_ang": ["Cd 0.000 0.000 -0.001", "S 2.040 3.534 2.534", "Cd 2.040 1.178 3.446", "S 2.040 1.178 5.981", "Cd 2.040 3.534 6.893", "S 2.040 3.534 9.429", "Cd 2.040 1.178 10.341", "S 2.040 1.178 12.876", "Cd 2.040 3.534 13.788", "S 2.040 3.534 16.323", "Cd 2.040 1.178 17.235", "S 2.040 1.178 19.771", "Cd 2.040 3.534 20.683", "S 2.040 3.534 23.218", "Cd 2.040 1.178 24.129", "S 2.040 1.178 26.665", "Cd 0.000 2.356 27.580", "S 0.000 2.356 30.115", "Cd 2.040 1.178 31.027", "S 2.040 1.178 33.563", "Cd 0.000 2.356 34.474", "S 0.000 2.356 37.010", "Cd 2.040 1.178 37.922", "S 2.040 1.178 40.457", "Cd 0.000 2.356 41.369", "S 0.000 2.356 43.904", "Cd 2.040 1.178 44.816", "S 2.040 1.178 47.352", "Cd 0.000 2.356 48.264", "S 0.000 2.356 50.799"]}, "run_times": ["r²SCAN relaxation of the perfect crystal, in the DFT code (4 atoms): 13 s on 8 vCPUs (AMD EPYC).", "r²SCAN relaxation of a fault, with single points of it and of the perfect crystal, in the DFT code (30 atoms): 146 s on 16 vCPUs (Intel Xeon 6975P-C).", "HSE06 single points on r²SCAN's structures, in the DFT code (32 atoms): 329 s on 16 vCPUs (AMD EPYC).", "PBEsol search for the perfect crystal's volume, in the DFT code (4 atoms): 5 s on 8 vCPUs (AMD EPYC).", "PBEsol single points on r²SCAN's structures, in the DFT code (30 atoms): 101 s on 16 vCPUs (AMD EPYC 9755).", "LDA search for the perfect crystal's volume, in the DFT code (4 atoms): 4 s on 8 vCPUs (AMD EPYC).", "LDA single points on r²SCAN's structures, in the DFT code (30 atoms): 95 s on 16 vCPUs (Intel Xeon).", "TASK single points on r²SCAN's structures, in the DFT code (30 atoms): 306 s on 16 vCPUs (Intel Xeon 6975P-C)."]}